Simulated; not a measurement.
{"formula": "BaPdScSe3", "space_group": "P2_1/m", "property": "plasma frequency and Fermi velocity", "method": {"name": "r²SCAN+rVV10", "program": "The DFT code and BoltzTraP2 26.3.1", "known_error": "In our tests on 28 metals, its plasma frequencies missed the measured ones by 13% in the median and were mostly too high, most of all in the magnets Fe and FeSn, at 1.7 and 2.6 times the measured."}, "notes": ["BoltzTraP2 interpolated the bands from 528 irreducible k-points. The sums over the Fermi surface are at 300 K, without spin–orbit coupling. The plasma frequency is Drude's, unscreened. All electrons are taken to have one mean free path λ, which isn't calculated. Correlations that make electrons heavier are left out."], "values": {"plasma_frequency_eV": 1.69, "rms_fermi_velocity_1e5_m_per_s": 2.51, "resistivity_times_mean_free_path_1e-16_ohm_m2": 46.3, "lowest_plasma_frequency_eV": 0.9, "highest_plasma_frequency_eV": 2.54, "resistivity_times_mean_free_path_along_best_axis_1e-16_ohm_m2": 22.2, "resistivity_times_mean_free_path_along_worst_axis_1e-16_ohm_m2": 125}, "structure": {"cell": {"a": 8.36, "b": 4.033, "c": 9.325, "beta": 107.25}, "sites": [["Ba", "2e", 0.2101, 0.25, 0.2491], ["Pd", "2e", 0.0972, 0.25, 0.5774], ["Sc", "2e", 0.6809, 0.25, 0.1543], ["Se", "2e", 0.1091, 0.25, 0.8689], ["Se", "2e", 0.544, 0.25, 0.8511], ["Se", "2e", 0.7445, 0.25, 0.4553]], "relaxed_in": "r²SCAN+rVV10", "starting_structure": "a calculated one from the Alexandria database"}, "ground_state": {"method": "r²SCAN+rVV10", "program": "dft", "energy_above_hull_meV_per_atom": 59, "magnetic_order": "none"}, "notes_on_the_results": {"notes": ["The plasma frequency is 2.54 eV along b, 1.14 at 2° from the normal to the ab plane and 0.90 at 2° from a, with a root mean square of 1.69. On their own k-mesh, these sums have 0.43 states per eV and atom at the Fermi level.", "The resistivity times λ is 22.2 × 10⁻¹⁶ Ω m² along b, 85.5 at 8° from the normal to the ab plane and 125 at 8° from a, with a harmonic mean of 46.3."]}, "run_times": {"this_property": ["r²SCAN+rVV10 single point with band energies, 5 runs (12 atoms, 160 k-points): from 19 s (bands at 528 k-points) to 30 s (bands at 189 k-points) on 16 vCPUs, summing to 1.8 min.", "BoltzTraP2, band interpolation and Boltzmann transport, 3 runs (12 atoms, 5 bands): from 2 s (72 irreducible k-points) to 3 s (528 irreducible k-points) on 4 vCPUs (Intel Xeon), summing to 7 s.", "Together these used 29 vCPU-minutes."]}}